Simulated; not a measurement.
{"title": "A matched pair for the selective deposition of Ru: Ru(chd)(CO)₃, with aniline as the inhibitor, on Cu(111) and on SiOCH", "precursor": "Ru(chd)(CO)₃ [tricarbonyl(1,3-cyclohexadiene)ruthenium]", "inhibitor": "aniline", "co-reactant": "H₂ [hydrogen]", "series": ["Selective deposition: each precursor, after aniline, on two surfaces. The first is bare Cu(111), and the second is methylated amorphous SiO₂ (a model of SiOCH), with 2.8 Si–CH₃ and 1.4 OH per nm²", "Selective deposition: Ru(chd)(CO)₃ [tricarbonyl(1,3-cyclohexadiene)ruthenium], after each inhibitor, on two surfaces. The first is bare Cu(111), and the second is methylated amorphous SiO₂ (a model of SiOCH), with 2.8 Si–CH₃ and 1.4 OH per nm²"], "method": "Plane-wave PAW DFT, on periodic slabs. Learned potentials quenched any glass and proposed the poses and paths, and r²SCAN+rVV10 refined the lowest, so it gives the structures, bond lengths and charges. The other functionals' energies are single points on those structures, with hybrids only where the slab has a gap. A lower pose or path may exist, and only a few sorts of first reaction were searched. On a layer those were up to three sorts at what is left of the surface, and one attack on the inhibitor.", "known_errors": "Such calculations failed our test of whether they predict a measured selectivity. A kinetic rule, which we fixed beforehand, turned their energies into a call of growth on one surface, on the other, or with no selectivity. It was right for 22 of 50 published cases (44%), where always saying “no selectivity” is right for 25. Of the 25 selective cases it got 6 and had 3 backwards, and it called 9 of the other 25 selective. Where all the functionals agreed it was right for 19 of 38. On 24 further cases it got 11, as does that same guess. This tests the slabs, the energies and that rule together, and says nothing of any one energy's accuracy. The simpler comparisons of rates that are given here weren't tested themselves, and neither they nor the methods' agreement should be read as a forecast of whether or where a film grows. Each surface is one small, ideal patch, which is taken to stay as it is. A rate is that of the most reactive site that was found, however scarce, so a face with few such sites can seem as reactive as one with many. Steps, grain boundaries, dirt, later reactions, the precursor's decomposition in the gas and the growth of nuclei are left out, so a ratio of first steps' rates isn't a film's selectivity. This method's transition states missed our check against measurements: r²SCAN+rVV10 put 18 of 19, mostly of small molecules on silicon and metals, lower against the gas than experiments do, and was off by 0.38 eV on average (76% of their mean size, or 3.7 decades in a rate at 250 °C), and rev-vdW-DF2 by 0.30 eV (59%). A second check judged r²SCAN+rVV10's mean errors by pass marks that we fixed beforehand. Its measurements are mostly of small molecules, and its desorptions mostly of weakly bound ones, near 200 K. The 55 free-energy barriers to desorption from metals were 22% off, mostly too high, which passes, but is no better than guessing one value for all (rev-vdW-DF2 was 30% off, mostly too low, and misses). Without Au and Ag r²SCAN+rVV10's error is 32%, which would miss. The 31 on bare oxides and graphite were 18% off, which passes (rev-vdW-DF2 was 29% off, and misses). The 20 prefactors of desorption were 1.5 decades off, mostly too high, which only just passes, but is no better than guessing one value for all. The 16 free-energy barriers to a first reaction on metals were 26% off, mostly too low, which misses (rev-vdW-DF2 was 26% off, mostly too low, and misses). The 14 free-energy barriers to a layer's decomposition on metals were 51% off, mostly too high, which misses, and is no better than guessing one value for all (rev-vdW-DF2 was 50% off, and misses). The worst was four times too high, in a perfect layer that left its fragments no free site, and 3 more layers gave no value. The 10 chances that a precursor reacts at a collision were 4.2 decades off, too high in 8, which misses, and is no better than guessing one value for all (rev-vdW-DF2 was 4.0 decades off, too high in 8, and misses). About half of those references are our estimates from the dose that saturates a face, whereas the calculation is for its best site. The 12 chances that H₂ or CH₄ reacts at a collision with a metal were 1.6 decades off, too high in 12, which passes (rev-vdW-DF2 was 1.0 decades off, too high in 10, and passes). The 43 full layers' densities were 27% off, which misses. On metals the outcome was right for 42 of 43 molecules that react on heating, and 18 of 27 that leave whole, which misses. Another 5 of its slowest cases hadn't ended. No rate was checked for a precursor of Mo, Ru or Hf, on a native oxide, or for any precursor on a layer. The SiOCH slab may not be in its lowest form. ", "definitions": "Energies are electronic ones, in eV, with no zero-point term. A binding energy, a top and a reaction energy count from the surface and the molecule apart, and are negative where they lie lower. A reaction's top is its highest saddle, or what stands in for one, and its products may lie higher still. Its barrier is that top above the whole molecule's bound state, as it's given. No barrier was searched between that state and the gas or a path's start, so the desorption barrier is taken as the binding's size. A reaction's values are those of the site where its path was followed, and its product may lie lower at another. A table of the fastest reaction's rates takes each method's own fastest at each temperature. But on a layer each reaction's way in from the gas was followed too, and gives the top where it's the harder step. A layer's loss counts from the intact layer, with any co-reactant apart. It's that of one of the better-held molecules, so a weaker one may go sooner, and the last ones later. A method that has no value for it is given r²SCAN+rVV10's in the fates. Those and the uptakes are a freshly dosed layer's, before any co-reactant. A star marks what is bound to the surface, and ·H a molecule or ligand that has taken up a hydrogen.", "rates": {"about": "Rates are by transition-state theory, from each named method's energies on r²SCAN+rVV10's structures, with a value for each temperature. The spread is the range of the methods' logarithms. rev-vdW-DF2 and optB88-vdW are close kin, so their agreement shows little. Gases are ideal, with their translation, rigid rotation, symmetry number and spin. Calculated vibrations are r²SCAN+rVV10's harmonic ones, of the whole molecule and of the surface's light atoms that it engages. A small imaginary one counts as real, and any under 50 cm⁻¹ is raised to that. Estimated vibrations come from a rule of ours, which turns a gas's rigid motions into soft vibrations and is fitted to calculated ones, so their prefactors are only typical ones. On 919 calculated states, most of them outside that fit, it misses the free energy's thermal part by 12% on average (about 13-fold in a rate at 280 °C), and by far more with bulky ligands, so it's shifted to match a like calculated state where there is one. For a bulky precursor that is bonded or reacting on an insulator's layer, that shift instead comes from fits of ours to how tightly its structure is held, made on about 4,000 calculated states. With each face left out in turn, they miss those states' thermal part by 5% on average (about threefold in a rate at 250 °C). They're less sure in the most crowded states, and at a top that is no saddle. On a conductor's layer the same fits are used, and are less sure, since they were made on insulators. They're corrected there by half of their mean miss on the clean face, for that precursor or else for others. Every site is taken to cover 0.2 nm², to match the calculated one, to ignore its neighbours and to trap each molecule that strikes it while it's empty. Desorption follows from that by detailed balance. “At once” marks a constant over kT/h, about 10¹³ s⁻¹, where this theory fails and no spread is given. A reaction's rate is how fast an unreacted site is converted for good, if that were its only reaction. A product can fall back until its by-product leaves, or until a further step uses it up, which is assumed to take a second. Only the time that a site spends unreacted is counted, so a rate can exceed that step's. A layer's group that leaves as a molecule counts as lost only once it's in the gas. An H atom that splits off an arriving molecule on a metal is assumed not to return. The rate includes the wait for a molecule, so it can't exceed the collisions, and methods that all reach that limit may still differ on the barrier. Tunnelling, other conformers and a weakly bound molecule's free gliding are left out, so the spread isn't the whole error. These are single steps on an ideal face, and not rates of growth.", "celsius": [150, 250, 350], "pressures_Pa": {"precursor": 10, "inhibitor": 100, "co-reactant": 100}}, "surfaces": {"Cu(111)": {"is": "bare Cu(111)", "work_function_eV": {"r²SCAN+rVV10": 4.93}}, "SiOCH": {"is": "methylated amorphous SiO₂ (a model of SiOCH), with 2.8 Si–CH₃ and 1.4 OH per nm²", "note": "This is one patch of 1.5 nm² of one glass, whose sites differ from each other and from other patches'. It has strained small rings, and hollows about 5 Å deep. Its methyls are all on top, where a real low-k film also has them inside, and often pores.", "slab's_band_edges_from_the_vacuum_eV": {"r²SCAN+rVV10": {"highest_filled": -7.73, "lowest_empty": -1.43}, "HSE06-D3(BJ)": {"highest_filled": -8.57, "lowest_empty": -1.24}}}}, "precursor_on_the_clean_surfaces": {"Cu(111)": {"cell": "0.88 nm², 64 atoms before the gas, 4×4 k-points and 540 eV", "doubts": ["Some of these results are doubtful; see the notes after them."], "whole_molecule": {"held_by": "2 bonds between its C and the face's Cu and 2 bonds between its Ru and the face's Cu", "shortest_distances_Å": {"its C to the face's Cu": 1.94, "its Ru to the face's Cu": 2.71}, "its_most_stretched_bond": "Ru–C, by 13%", "bader_charge_of_the_bound_molecule_e": -0.35, "binding_energy_eV": {"r²SCAN+rVV10": -1.17, "rev-vdW-DF2": -0.6, "optB88-vdW": -0.68, "spread": "0.57 eV (49%)"}, "vibrations": "calculated", "desorption": {"log10_prefactor_per_second_at_250_C": 18.4, "log10_rate_constant_per_second": {"r²SCAN+rVV10": [5.2, 7.7, 9.4], "rev-vdW-DF2": [11.9, "at once", "at once"], "optB88-vdW": [11.1, 12.5, "at once"], "spread": [6.7, null, null]}}}, "fastest_reaction_by_r²SCAN+rVV10_at_250_C": {"equation": "Ru(chd)(CO)₃ → Ru(CO)₃* + chd*", "doubts": ["Some of these results are doubtful; see the notes after them."], "sort": "scission of its Ru–chd bond", "lengths_at_its_top_Å": {"Ru–C, parting": 4.68}, "bader_charge_of_the_gas's_atoms_at_its_end_e": -0.45, "reaction_energy_eV": {"r²SCAN+rVV10": -1.77, "rev-vdW-DF2": -1.11, "optB88-vdW": -1.24, "spread": "0.66 eV (37%)"}, "vibrations": "calculated", "notes_on_the_results": {"doubts": ["Another proposed path, which might be lower, came to nothing in DFT.", "On its path the molecule comes near its periodic image, so the values include that contact.", "Its reaction energy is that of a lower form of the product, to which no way was calculated."]}}, "other_reactions": [{"equation": "Ru(chd)(CO)₃ → Ru(chd)(CO)₂* + CO*", "r²SCAN+rVV10": {"reaction_energy_eV": -1.77}, "notes_on_the_results": {"doubts": ["At 250 °C its product mostly falls back."]}}, {"equation": "Ru(chd)(CO)₃ → RuC₈H₇O₂* + H* + CO*, in which further bonds part too", "r²SCAN+rVV10": {"reaction_energy_eV": -1.48}, "notes_on_the_results": {"doubts": ["Bonds other than its own changed too, and the energies include that."]}}], "notes_on_the_results": {"doubts": ["The lowest pose, at -1.45 eV in r²SCAN+rVV10, has one of the molecule's own bonds open. It isn't taken as the bound molecule, as a reaction's path opens such a bond on its way. That can be easy, and a molecule that settles in that pose is held more firmly, and may face higher barriers, than is given."]}}, "SiOCH": {"cell": "1.45 nm², 109 atoms before the gas, 1×1 k-points and 540 eV", "whole_molecule": {"held_by": "1 hydrogen bond between its O and the face's H", "shortest_distances_Å": {"its O to the face's H": 2.04}, "bader_charge_of_the_bound_molecule_e": 0.01, "binding_energy_eV": {"r²SCAN+rVV10": -0.68, "rev-vdW-DF2": -0.6, "optB88-vdW": -0.85, "HSE06-D3(BJ)": -0.74, "ωB97M-V": -0.7, "spread": "0.25 eV (37%)"}, "vibrations": "calculated", "desorption": {"log10_prefactor_per_second_at_250_C": 18.3, "log10_rate_constant_per_second": {"r²SCAN+rVV10": [11.5, 12.8, "at once"], "rev-vdW-DF2": [12.5, "at once", "at once"], "optB88-vdW": [9.5, 11.2, 12.3], "HSE06-D3(BJ)": [10.8, 12.2, "at once"], "ωB97M-V": [11.3, 12.7, "at once"], "spread": [3.0, null, null]}}}, "fastest_reaction_by_r²SCAN+rVV10_at_250_C": {"equation": "Ru(chd)(CO)₃ → Ru(chd)(CO)₂* + CO", "sort": "loss of its CO to the gas", "lengths_at_its_top_Å": {"Ru–C, parting": 2.53, "Ru–O, forming": 2.67}, "reaction_energy_with_the_by_product_in_the_gas_eV": {"r²SCAN+rVV10": 1.0, "rev-vdW-DF2": 1.07, "optB88-vdW": 0.81, "HSE06-D3(BJ)": 0.91, "ωB97M-V": 0.68, "spread": "0.39 eV (39%)"}, "desorption_barrier_of_the_by_product_eV": {"r²SCAN+rVV10": 0.33, "rev-vdW-DF2": 0.33, "optB88-vdW": 0.4, "HSE06-D3(BJ)": 0.37, "ωB97M-V": 0.32, "spread": "0.08 eV (24%)"}, "vibrations": "calculated and estimated", "log10_prefactor_per_second_at_250_C": 12.9}, "other_reactions": [{"equation": "O–H* + Ru(chd)(CO)₃ → O–Ru(CO)₃(chd·H)*", "r²SCAN+rVV10": {"reaction_energy_eV": -0.48}, "notes_on_the_results": {"doubts": ["At 250 °C its product mostly falls back."]}}]}}, "inhibitor_on_the_clean_surfaces": {"Cu(111)": {"cell": "0.88 nm², 64 atoms before the gas, 4×4 k-points and 510 eV", "whole_molecule": {"held_by": "1 bond between its N and the face's Cu", "shortest_distances_Å": {"its N to the face's Cu": 2.21}, "bader_charge_of_the_bound_molecule_e": 0.06, "binding_energy_eV": {"r²SCAN+rVV10": -1.18, "rev-vdW-DF2": -0.86, "optB88-vdW": -0.96, "spread": "0.32 eV (27%)"}, "vibrations": "calculated", "desorption": {"log10_prefactor_per_second_at_250_C": 17.2, "log10_rate_constant_per_second": {"r²SCAN+rVV10": [4.3, 6.8, 8.4], "rev-vdW-DF2": [8.1, 9.8, 11.0], "optB88-vdW": [6.9, 8.9, 10.2], "spread": [3.8, 3.0, 2.6]}}}, "fastest_reaction_by_r²SCAN+rVV10_at_250_C": {"equation": "aniline → NHPh* + H*, by N–H scission", "doubts": ["Some of these results are doubtful; see the notes after them."], "sort": "scission of its N–H bond", "lengths_at_its_top_Å": {"N–H, parting": 1.62}, "bader_charge_of_the_gas's_atoms_at_its_end_e": -0.78, "vibrations": "calculated", "log10_prefactor_per_second_at_250_C": 12.5, "notes_on_the_results": {"doubts": ["By r²SCAN+rVV10 at 250 °C its H could return within a second, so its rate holds only if that H is carried off.", "Its reaction energy is that of a lower form of the product, to which no way was calculated."]}}, "other_reactions": [{"equation": "aniline → C₆H₆N* + H*, by C–H scission"}]}, "SiOCH": {"cell": "1.45 nm², 109 atoms before the gas, 1×1 k-points and 540 eV", "whole_molecule": {"held_by": "1 hydrogen bond between its N and the face's H and 1 hydrogen bond between its H and the face's O", "shortest_distances_Å": {"its N to the face's H": 1.87, "its H to the face's O": 2.24}, "bader_charge_of_the_bound_molecule_e": 0.06, "binding_energy_eV": {"r²SCAN+rVV10": -0.93, "rev-vdW-DF2": -0.91, "optB88-vdW": -1.13, "HSE06-D3(BJ)": -1.05, "ωB97M-V": -0.98, "spread": "0.22 eV (24%)"}, "vibrations": "calculated", "desorption": {"log10_prefactor_per_second_at_250_C": 17.6, "log10_rate_constant_per_second": {"r²SCAN+rVV10": [7.8, 9.7, 10.9], "rev-vdW-DF2": [8.1, 9.9, 11.1], "optB88-vdW": [5.4, 7.8, 9.3], "HSE06-D3(BJ)": [6.3, 8.5, 9.9], "ωB97M-V": [7.2, 9.2, 10.5], "spread": [2.7, 2.1, 1.8]}}}, "fastest_reaction_by_r²SCAN+rVV10_at_250_C": {"equation": "aniline → NHPh* + H*, by N–H scission, opening one of the face's Si–O bonds", "doubts": ["Some of these results are doubtful; see the notes after them."], "sort": "scission of its N–H bond", "lengths_at_its_top_Å": {"N–H, parting": 1.48, "O–Si, parting": 1.95, "H–O, forming": 1.08, "N–Si, forming": 1.84}, "bader_charge_of_the_gas's_atoms_at_its_end_e": -0.11, "vibrations": "calculated", "log10_prefactor_per_second_at_250_C": 12.2, "notes_on_the_results": {"doubts": ["By r²SCAN+rVV10 at 250 °C its product mostly falls back, so its rate rests on the assumed further step, and would be higher if that is quicker."]}}, "other_reactions": [{"equation": "OH* + aniline → NHPh* + H₂O", "r²SCAN+rVV10": {"reaction_energy_with_the_by_product_in_the_gas_eV": 0.24}}]}}, "inhibitor_layers": {"Cu(111)": {"form": "a layer of C₆H₆N from aniline, held by N–Cu bonds (aniline → C₆H₆N* + ½ H₂)", "height_Å": 6.4, "bonds_to_the_face": {"N–Cu": {"for_each_molecule": 2.0, "mean_Å": 2.04}}, "share_of_the_face_hidden_from_above": 1.0, "widest_opening_from_above_Å": 0.1, "widest_opening_with_one_missing_Å": 1.8, "energy_of_adding_the_first_eV": {"r²SCAN+rVV10": -0.46, "rev-vdW-DF2": -0.1, "optB88-vdW": -0.18, "spread": "0.36 eV (78%)"}, "notes_on_the_results": {"doubts": ["At 200 °C, with the inhibitor at 100 Pa and what it gives off at 0.1 Pa, this layer's free energy is about 1.2 eV a cell above that of the clean face, by r²SCAN+rVV10 and a lone molecule's thermal terms. So it would fill only with more of the inhibitor, or less of that gas."]}}, "SiOCH": {"form": "a layer of C₆H₆N and H from aniline, held by N–Si bonds, in which each molecule has opened one of the face's own bonds (aniline → C₆H₆N* + H*)", "doubts": ["Some of these results are doubtful; see the notes after them."], "height_Å": 5.3, "bonds_to_the_face": {"N–Si": {"for_each_molecule": 1.0, "mean_Å": 1.73}}, "hydrogen_bonds": {"the face's O–H to its N": {"for_each_molecule": 0.2, "mean_Å": 1.81}}, "share_of_the_face_hidden_from_above": 0.88, "widest_opening_from_above_Å": 2.2, "widest_opening_with_one_missing_Å": 3.1, "face's_protons_left_in_the_cell": {"O–H": 8}, "energy_of_adding_the_first_eV": {"r²SCAN+rVV10": -0.95, "rev-vdW-DF2": -0.88, "optB88-vdW": -1.04, "HSE06-D3(BJ)": -1.04, "ωB97M-V": -0.98, "spread": "0.16 eV (17%)"}, "notes_on_the_results": {"doubts": ["By r²SCAN+rVV10 this form wouldn't be taken up in 100 s at 100 Pa and then stay for a second, between 100 and 300 °C, so the layer may not form.", "Its first molecule's energy is -0.95 eV in r²SCAN+rVV10, where the separate calculation of its reactions on the clean face gave -0.54, at another site or in another pose or cell.", "The layer with a hole lies 0.5 eV above the best packing of as many molecules, and one of its face's atoms is 3.3 Å from its place on the clean face. So the hole may be more reactive than a site that was never filled."]}}}, "precursor_on_a_full_layer": {"Cu(111)": {"note": "These take the layer as given, though r²SCAN+rVV10 doesn't show it to stay at 350 °C.", "not_searched": ["No attack on the inhibitor was searched, since none of the usual sorts suits it and this precursor.", "The clean face's reaction Ru(chd)(CO)₃ → RuC₈H₇O₂* + H* + CO*, in which further bonds part too wasn't searched here.", "The products of scission of its Ru–CO bond didn't keep their bonds as DFT relaxed them."], "whole_molecule": {"held_by": "no bond or hydrogen bond, going by distances", "shortest_distances_Å": {"its Ru to an inhibitor's H": 3.11}, "height_of_its_Ru_above_the_undisturbed_layer's_highest_heavy_atom_Å": 3.9, "bader_charge_of_the_bound_molecule_e": -0.01, "binding_energy_eV": {"r²SCAN+rVV10": -0.45, "rev-vdW-DF2": -0.4, "optB88-vdW": -0.58, "spread": "0.18 eV (40%)"}, "vibrations": "estimated", "desorption": {"log10_rate_constant_per_second": {"r²SCAN+rVV10": ["at once", "at once", "at once"], "rev-vdW-DF2": ["at once", "at once", "at once"], "optB88-vdW": [12.4, "at once", "at once"]}}}}, "SiOCH": "It wasn't calculated, since this layer isn't shown to stay at any of these temperatures, by any of the methods."}, "precursor_on_a_layer_with_one_molecule_missing": {"Cu(111)": {"note": "These take the layer as given, though r²SCAN+rVV10 doesn't show it to stay at 350 °C.", "not_searched": ["No attack on the inhibitor was searched, since none of the usual sorts suits it and this precursor.", "The clean face's reaction Ru(chd)(CO)₃ → RuC₈H₇O₂* + H* + CO*, in which further bonds part too wasn't searched here.", "The products of scission of its Ru–chd bond didn't keep their bonds as DFT relaxed them."], "whole_molecule": {"held_by": "no bond or hydrogen bond, going by distances", "shortest_distances_Å": {"its C to an inhibitor's H": 2.67}, "height_of_its_Ru_above_the_undisturbed_layer's_highest_heavy_atom_Å": 3.9, "bader_charge_of_the_bound_molecule_e": -0.01, "binding_energy_eV": {"r²SCAN+rVV10": -0.51, "rev-vdW-DF2": -0.45, "optB88-vdW": -0.66, "spread": "0.21 eV (41%)"}, "vibrations": "estimated", "desorption": {"log10_rate_constant_per_second": {"r²SCAN+rVV10": ["at once", "at once", "at once"], "rev-vdW-DF2": ["at once", "at once", "at once"], "optB88-vdW": [11.5, 12.8, "at once"]}}}}, "SiOCH": "It wasn't calculated, since this layer isn't shown to stay at any of these temperatures, by any of the methods."}, "comparison": {"about": "These are calculated steps on ideal slabs, and no forecast of whether or where a film grows, even where the methods agree. A rule that we built on such steps called 22 of 50 published cases of selective deposition rightly (44%), where always saying “no selectivity” gets 25. What follows comes from the same states as the rates above. The precursor's uptake is how often an empty site gains it for at least a second. Where the bound molecule stays that long, every collision is assumed to count, less any that a calculated saddle before that state turns back. Otherwise it's the collisions times the chance of its likeliest reaction that leaves its central atom there. It has a range where a product can fall back or carry that atom off, or where the whole molecule, if it ignored its neighbours, would fill most sites but leaves within a second, as the further step that uses that state up takes a second or no time. Where r²SCAN+rVV10 has a by-product leave within that second, its calculated exit is the further step, and gives no range. By our own criterion the inhibitor stays where a lone molecule takes the layer's form within 100 s at 100 Pa, and then can't return to the gas within a second. A form that loses an H to a metal, or an acidic one to a bare metallic nitride's N or a metal's adsorbed O (whose hop to the metal is assumed), stays instead unless it's over 0.2 eV uphill in free energy, with that H adsorbed or gone as H₂ at 0.1 Pa, and always where we lack the H's energy. The layer is then taken to be complete, unless heat removes one of its molecules, or takes one over the top of a scission on a metal (other than a β hydrogen's), within a second, which may only thin it, and the precursor then has no rate. Nor has it where a form that wouldn't last crosses such a top, or loses one of two fragments other than H, sooner than it returns to the gas. Otherwise, where no form stays the surface is taken to be clean, though a few molecules may still break there, and where only another form does, whose layer wasn't calculated, the precursor has no rate. A layer is full by our own cut-off on what a further molecule gains, and a missing molecule's site is as it was before the inhibitor came. Further bonds, cross-links and reactions of a molecule's leftover ligands are left out, and only a few sorts of loss were searched. A form that has given off a by-product is assumed not to return, though on a hydroxylated oxide it might, by taking a neighbouring OH's proton.", "the_inhibitor's_fate": {"Cu(111)": {"note": "These leave out its decomposition, which has no calculated rate.", "r²SCAN+rVV10": ["stays but may not fill its layer", "stays only if its by-product can't return", "doesn't stay"], "rev-vdW-DF2": ["doesn't stay", "doesn't stay", "doesn't stay"], "optB88-vdW": ["doesn't stay", "doesn't stay", "doesn't stay"]}, "SiOCH": {"r²SCAN+rVV10": ["doesn't stay by the paths that were found", "doesn't stay by the paths that were found", "doesn't stay"], "rev-vdW-DF2": ["doesn't stay by the paths that were found", "doesn't stay by the paths that were found", "doesn't stay"], "optB88-vdW": ["doesn't stay by the paths that were found", "doesn't stay by the paths that were found", "doesn't stay"], "HSE06-D3(BJ)": ["doesn't stay by the paths that were found", "doesn't stay by the paths that were found", "doesn't stay"], "ωB97M-V": ["doesn't stay by the paths that were found", "doesn't stay by the paths that were found", "doesn't stay"]}}, "log10_of_the_precursor's_uptake_on_Cu(111)_over_that_on_SiOCH": {"without the inhibitor": {"r²SCAN+rVV10": ["14.6 to 15.6", "12.8 to 14.8", "9.5 to 13.5"], "rev-vdW-DF2": ["11.4 to 17.6", "7.3 to 15.2", "4.5 to 13.3"], "optB88-vdW": ["9.5 to 13.3", "5.8 to 12.6", "3.2 to 11.4"], "spread": [5.1, 7.0, 6.3]}}, "at_250_C": {"the inhibitor": "By r²SCAN+rVV10, on Cu(111) the inhibitor stays only if its by-product can't return, and on SiOCH it doesn't stay by the paths that were found. On Cu(111) the layer's form lasts only if the H that it loses is carried off. On Cu(111) the full layer's free energy is about 1.7 eV a cell above that of the clean face, with its by-product at 0.1 Pa, so it may not fill. On Cu(111) no rate is given for the layer's loss by heat or H₂. By rev-vdW-DF2 and optB88-vdW, on Cu(111) it doesn't stay.", "without the inhibitor": "By r²SCAN+rVV10, on Cu(111) the precursor is taken up by reacting (Ru(chd)(CO)₃ → Ru(CO)₃* + chd*), at about 10^4 s⁻¹. On SiOCH the precursor is taken up by reacting (Ru(chd)(CO)₃ → Ru(chd)(CO)₂* + CO), at under 10^-10 s⁻¹, or at about 10^-9 s⁻¹ if the product of another path (O–H* + Ru(chd)(CO)₃ → O–Ru(CO)₃(chd·H)*), which can fall back, is used up at once. Its calculated uptake is at least tenfold faster on Cu(111) by all 3 methods."}}}